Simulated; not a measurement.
{"title": "GeH₃Cl(g) → GeH₃* + Cl*, at two bonded surface atoms (bare Si and bare Si) on otherwise H-covered Si(110)", "sort": "dissociative adsorption", "process": "epitaxy on Si from the vapour, or its doping, pretreatment or contamination", "equation": "GeH₃Cl(g) → GeH₃* + Cl*", "surface": "H-covered Si(110): unreconstructed. Each dangling bond bears H, except at the reacting site. The site is two bonded surface atoms (Si and Si), which are bare. What it costs to uncover a site isn't counted. In the equation, * marks a group on the surface.", "molecules": ["chlorogermane"], "series": [{"series": "dissociative adsorption, as the reaction changes (crystal: Si; face: (110); cover of the other sites: H; at two bonded surface atoms (bare Si and bare Si))", "what_changes": "the reaction", "here": "GeH₃Cl(g) → GeH₃* + Cl*"}, {"series": "dissociative adsorption, as the face changes (reaction: GeH₃Cl(g) → GeH₃* + Cl*; crystal: Si; cover of the other sites: H)", "what_changes": "the face", "here": "(110), at two bonded surface atoms (bare Si and bare Si)"}, {"series": "dissociative adsorption, as the crystal changes (reaction: GeH₃Cl(g) → GeH₃* + Cl*; face: (110); cover of the other sites: H; site: two bonded surface atoms)", "what_changes": "the crystal", "here": "Si, at two bonded surface atoms (bare Si and bare Si)"}], "method": {"slab": "The slab has 5 atomic layers, and was built at the bulk's r²SCAN+rVV10 lattice constants. Its lowest layer is held, as is the underside's ending of H. The top's reconstruction and cover were chosen, and weren't tested against others. For this record DFT relaxed all but the 24 held atoms of the slab's 82 (Si₆₀H₂₂), in a periodic cell of 11.53 by 10.87 Å at 90° (1.25 nm²) that is 27.5 Å high.", "dft": "Plane-wave PAW DFT in our DFT code, with a cutoff of 510 eV (around which the plane waves fade out), a 2×2 mesh of k-points shifted from Γ by 0.5 and 0.5 of a step, Gaussian smearing of 0.02 eV and a dipole correction. Each gas is one molecule in a box, at the same cutoff. Structures were converged on r²SCAN+rVV10's own forces, to 0.03 eV/Å unless a doubt says otherwise, by our optimiser, in which a learned potential only chooses the next point. Each energy is then a single point with a search for lower electronic states, magnetic ones included. The values in HSE06-D3(BJ), rev-vdW-DF2 and RPBE are such single points on r²SCAN+rVV10's structures, and not those methods' own minima or saddles. RPBE has no dispersion term, so can put a state that dispersion binds, as it does a large adsorbed molecule, far too high.", "search": "Paths were searched with the potential PET-MAD (PET-MAD-S 1.6, learned from r²SCAN without spin), with D3(BJ) added. From 2 choices of reacting atoms it relaxed 101 poses with the bonds half made, tried to climb from 9 of them to saddles, and drove the bonds from 10 other starts, and found 5 paths, repeats included. One of the lowest paths was then tried in DFT. Each saddle has a negative curvature in DFT, and was followed down on both sides. A lower path, or another reaction altogether, may exist. Any barrier between the gas and the path's start wasn't searched for in DFT.", "clusters": "A value “on a cluster” is the slab's in HSE06-D3(BJ), plus the named method's less HSE06-D3(BJ)'s on H15ClGeSi6, which is cut from each structure around the reacting atoms, with H on its 10 cut bonds. A gas is its own cluster. Those runs are our DFT code's, all-electron and scalar-relativistic, with the functionals in x2c-TZVPPall with added diffuse functions, and with no counterpoise correction. CCSD(T) is on restricted Hartree–Fock orbitals, with a frozen core and frozen natural orbitals, in x2c-TZVPPall, and MP2 adds the step to x2c-QZVPPall with diffuse functions, without extrapolating. Whatever the cluster leaves out, such as most of a molecule's binding by dispersion, stays the hybrid's. As a test of the cut, the change from r²SCAN+rVV10 to HSE06-D3(BJ) in the reaction energy differs by 0.05 eV between cluster and slab, or 2% of that value.", "zero_point_terms": "They are harmonic, from the vibrations of 13 atoms at and around the reacting bonds, with all the others held. Each is for r²SCAN+rVV10's own states, and needn't suit a method whose value is between others.", "warnings": "The optimiser's points go through the program's interface for dynamics, which can warn of a trajectory's energy whenever the search jumps to an unrelated structure. A real change of electronic state at a given structure shows against its single point, and is then listed as a doubt."}, "known_errors": ["This sort of step missed our check against measurements. Against 3 measured activation energies of hydrides' and HCl's sticking on Si(001) and Ge(001), with zero-point terms added and the lowest of our mechanisms for each, r²SCAN+rVV10 was off by 0.33 eV on average (98% of their mean size), and too low in each. On the same structures the error was 0.26 eV (77%) in HSE06-D3(BJ), 0.21 eV (62%) in rev-vdW-DF2, 0.19 eV (57%) in RPBE. An apparent activation energy of sticking is only a rough measure of the saddle's energy from the gas.", "In 94 random steps of this kind, a second search with two to four times the tries found a path more than 0.1 eV lower, or one with no barrier, in 6, where barriers averaged 1.0 eV. Six slower ones hadn't ended, and neither search can find a mechanism that wasn't among its routes.", "On our structures, mostly of non-metals, VASP's single points repeated 133 of r²SCAN+rVV10's barriers to 0.008 eV on average (1% of their mean size), and 159 reaction energies to 0.012 eV (1%). A finer k-mesh moved such values by under 0.01 eV on average (under 1%), and by 0.17 eV at most.", "Energies are electronic ones, extrapolated to no smearing, with no zero-point, thermal or entropy terms and no spin–orbit coupling. They hold for this slab and coverage, and the slab's size wasn't varied for this case."], "reacting_bonds": {"site_and_mechanism": "GeH₃ goes to a surface Si atom and Cl to the other", "bonds_to_form": ["Ge83–Si2", "Cl84–Si5"], "bonds_to_break": ["Ge83–Cl84"]}, "outcome": "One saddle was found on the path.", "values": [{"quantity": "barrier", "definition": "The energy of the saddle less that of the path's start.", "eV": {"r²SCAN+rVV10": 0.08, "CCSD(T) on a cluster": 0.16, "HSE06-D3(BJ)": 0.07, "rev-vdW-DF2": 0.08, "RPBE": 0.08, "ωB97M-V on a cluster": 0.16}, "agreement": "The slab's 3 methods with dispersion span 0.01 eV.", "zero_point_term_to_add_eV": {"r²SCAN+rVV10": -0.01}}, {"quantity": "saddle's energy from the gas", "definition": "The energy of the saddle less that of the reactants apart. It's negative where the saddle lies below the gas's level.", "eV": {"r²SCAN+rVV10": -0.45, "CCSD(T) on a cluster": -0.38, "HSE06-D3(BJ)": -0.57, "rev-vdW-DF2": -0.42, "RPBE": 0.21, "ωB97M-V on a cluster": -0.48}, "agreement": "The slab's 3 methods with dispersion agree on the sign, and span 0.15 eV, or 33% of r²SCAN+rVV10's value. RPBE, without dispersion, has the opposite sign to r²SCAN+rVV10.", "zero_point_term_to_add_eV": {"r²SCAN+rVV10": 0.02}}, {"quantity": "reverse barrier", "definition": "The energy of the saddle less that of the path's end.", "eV": {"r²SCAN+rVV10": 2.36, "CCSD(T) on a cluster": 2.49, "HSE06-D3(BJ)": 2.35, "rev-vdW-DF2": 2.16, "RPBE": 2.06, "ωB97M-V on a cluster": 2.39}, "agreement": "The slab's 3 methods with dispersion span 0.20 eV, or 8% of r²SCAN+rVV10's value.", "zero_point_term_to_add_eV": {"r²SCAN+rVV10": -0.02}}, {"quantity": "largest rise", "definition": "Each method's own largest rise from one state to a later one, between the reactants and the products, among the states that it calculated. In r²SCAN+rVV10 it's from the path's start to the saddle.", "eV": {"r²SCAN+rVV10": 0.08, "CCSD(T) on a cluster": 0.16, "HSE06-D3(BJ)": 0.07, "rev-vdW-DF2": 0.08, "RPBE": 0.21, "ωB97M-V on a cluster": 0.16}, "agreement": "The slab's 3 methods with dispersion span 0.01 eV.", "zero_point_term_to_add_eV": {"r²SCAN+rVV10": -0.01}}, {"quantity": "adsorption energy", "definition": "The energy of the path's start less that of the reactants apart. It's negative where the gas binds, before it reacts. Only places near the reacting sites were searched.", "eV": {"r²SCAN+rVV10": -0.54, "CCSD(T) on a cluster": -0.54, "HSE06-D3(BJ)": -0.65, "rev-vdW-DF2": -0.5, "RPBE": 0.13, "ωB97M-V on a cluster": -0.64}, "agreement": "The slab's 3 methods with dispersion agree on the sign, and span 0.15 eV, or 28% of r²SCAN+rVV10's value. RPBE, without dispersion, has the opposite sign to r²SCAN+rVV10.", "zero_point_term_to_add_eV": {"r²SCAN+rVV10": 0.03}}, {"quantity": "reaction energy", "definition": "The energy of the path's end less that of the reactants apart. It's negative where the step releases energy. The product is the minimum in which this path ends, and may not be the lowest.", "eV": {"r²SCAN+rVV10": -2.81, "CCSD(T) on a cluster": -2.88, "HSE06-D3(BJ)": -2.92, "rev-vdW-DF2": -2.58, "RPBE": -1.85, "ωB97M-V on a cluster": -2.88}, "agreement": "The slab's 3 methods with dispersion agree on the sign, and span 0.34 eV, or 12% of r²SCAN+rVV10's value. RPBE, without dispersion, has the same sign as r²SCAN+rVV10.", "zero_point_term_to_add_eV": {"r²SCAN+rVV10": 0.04}}], "rate_constants": {"about": "log₁₀ of rates in s⁻¹ over one saddle at one site, by harmonic transition-state theory. Each takes its method's energies, and r²SCAN+rVV10's quantum vibrations of the atoms that the zero-point terms cover, with those under 50 cm⁻¹ raised to that. The spread is that of the methods with dispersion. It isn't the whole error, since tunnelling, other paths, anharmonic motion and the other atoms' entropy are left out. None is given where a barrier is too low for the theory, or from a molecule that the method binds by under 3kT. They haven't been checked against measurements, and aren't rates of growth or etching.", "tables": [{"of": "From the gas over the saddle. It's for a free site and an ideal gas at 1 Torr, and holds while adsorbed molecules mostly desorb again. None is given where they would mostly fill the site.", "rates": [{"celsius": 400, "log10_per_second": {"r²SCAN+rVV10": 4.2, "CCSD(T) on a cluster": 3.7, "HSE06-D3(BJ)": null, "rev-vdW-DF2": 4.0, "RPBE": -0.7, "ωB97M-V on a cluster": 4.5}}, {"celsius": 600, "log10_per_second": {"r²SCAN+rVV10": 3.7, "CCSD(T) on a cluster": 3.3, "HSE06-D3(BJ)": 4.4, "rev-vdW-DF2": 3.5, "RPBE": -0.1, "ωB97M-V on a cluster": 3.9}, "spread_in_decades": 1.1}, {"celsius": 800, "log10_per_second": {"r²SCAN+rVV10": 3.4, "CCSD(T) on a cluster": 3.0, "HSE06-D3(BJ)": 3.9, "rev-vdW-DF2": 3.2, "RPBE": 0.3, "ωB97M-V on a cluster": 3.5}, "spread_in_decades": 0.9}, {"celsius": 1000, "log10_per_second": {"r²SCAN+rVV10": 3.2, "CCSD(T) on a cluster": 2.9, "HSE06-D3(BJ)": 3.6, "rev-vdW-DF2": 3.0, "RPBE": 0.6, "ωB97M-V on a cluster": 3.3}, "spread_in_decades": 0.7}]}, {"of": "From the path's start over the saddle. The molecule can desorb instead, so this doesn't rank gases by how readily they react.", "rates": [{"celsius": 400, "log10_per_second": {"r²SCAN+rVV10": 11.7, "CCSD(T) on a cluster": 11.1, "HSE06-D3(BJ)": 11.7, "rev-vdW-DF2": 11.7, "RPBE": null, "ωB97M-V on a cluster": 11.1}, "spread_in_decades": 0.6}, {"celsius": 600, "log10_per_second": {"r²SCAN+rVV10": 11.8, "CCSD(T) on a cluster": 11.4, "HSE06-D3(BJ)": 11.9, "rev-vdW-DF2": 11.8, "RPBE": null, "ωB97M-V on a cluster": 11.4}, "spread_in_decades": 0.5}, {"celsius": 800, "log10_per_second": {"r²SCAN+rVV10": 11.9, "CCSD(T) on a cluster": 11.5, "HSE06-D3(BJ)": 11.9, "rev-vdW-DF2": 11.9, "RPBE": null, "ωB97M-V on a cluster": 11.5}, "spread_in_decades": 0.4}, {"celsius": 1000, "log10_per_second": {"r²SCAN+rVV10": 11.9, "CCSD(T) on a cluster": 11.6, "HSE06-D3(BJ)": 12.0, "rev-vdW-DF2": 11.9, "RPBE": null, "ωB97M-V on a cluster": 11.6}, "spread_in_decades": 0.4}]}, {"of": "Backwards from the path's end over the saddle.", "rates": [{"celsius": 400, "log10_per_second": {"r²SCAN+rVV10": -5.1, "CCSD(T) on a cluster": -6.1, "HSE06-D3(BJ)": -5.0, "rev-vdW-DF2": -3.6, "RPBE": -2.8, "ωB97M-V on a cluster": -5.4}, "spread_in_decades": 2.5}, {"celsius": 600, "log10_per_second": {"r²SCAN+rVV10": -1.0, "CCSD(T) on a cluster": -1.8, "HSE06-D3(BJ)": -1.0, "rev-vdW-DF2": 0.1, "RPBE": 0.7, "ωB97M-V on a cluster": -1.3}, "spread_in_decades": 1.9}, {"celsius": 800, "log10_per_second": {"r²SCAN+rVV10": 1.5, "CCSD(T) on a cluster": 0.9, "HSE06-D3(BJ)": 1.5, "rev-vdW-DF2": 2.4, "RPBE": 2.9, "ωB97M-V on a cluster": 1.3}, "spread_in_decades": 1.5}, {"celsius": 1000, "log10_per_second": {"r²SCAN+rVV10": 3.2, "CCSD(T) on a cluster": 2.7, "HSE06-D3(BJ)": 3.3, "rev-vdW-DF2": 4.0, "RPBE": 4.4, "ωB97M-V on a cluster": 3.1}, "spread_in_decades": 1.3}]}]}, "states": {"about": "All of these are r²SCAN+rVV10's, unless a key names another method. An atom's number is its place in the cell, and a bonded neighbour is any atom within about 1.3 times the sum of the covalent radii, which at a saddle can be a mere contact. Energies count from the surface before the step, with any arriving gas far away. An imaginary wavenumber is from DFT's curvature along a direction that the optimiser's model gave, so its size is a lower limit. Stiff vibrations are the harmonic ones above 1300 cm⁻¹, of the atoms around the reacting bonds alone. Bader's charges are left out where their basins were doubtful, and on a slab with covalent bonds between like atoms, where their signs can mislead. Löwdin's are on another scale, and are too positive by the electrons that their orbitals miss, as their mean shows. A slab's gap and edges are those of the whole thin slab at its k-points, surface states and underside included, so they aren't the material's own. Those points omit Γ, so they can overstate even the slab's gap, and serve only to compare states. Where a molecule has no bound empty level, its LUMO is a state of its box. The dipole is the whole cell's, and is positive where its positive end is on top.", "in_order": [{"state": "the surface before the step", "is": "a minimum", "stiff_vibrations_per_cm": [2136, 2160], "bonded_neighbours_Å": {"Si2": "Si5 2.28, Si4 2.37, Si14 2.41", "Si5": "Si2 2.28, Si17 2.32, Si3 2.34"}, "loewdin_charges_e": {"Si2": -0.14, "Si5": 0.22, "mean of all atoms": 0.04}, "gap_eV": {"r²SCAN+rVV10": 1.0, "HSE06-D3(BJ)": 1.41}, "band_edges_from_the_vacuum_eV": {"r²SCAN+rVV10": {"highest_filled": -5.14, "lowest_empty": -4.15}, "HSE06-D3(BJ)": {"highest_filled": -5.35, "lowest_empty": -3.94}}, "dipole_e_Å": -0.07}, {"state": "the arriving gas", "is": "a molecule of GeH₃Cl", "lengths_Å": {"Ge83–Cl84": 2.16}, "stiff_vibrations_per_cm": [2168, 2184, 2184], "bonded_neighbours_Å": {"Ge83": "H85 1.52, H87 1.52, H86 1.52, Cl84 2.16", "Cl84": "Ge83 2.16"}, "loewdin_charges_e": {"Ge83": 0.65, "Cl84": -0.29, "mean of all atoms": 0.05}, "homo_lumo_gap_eV": {"r²SCAN+rVV10": 6.65, "HSE06-D3(BJ)": 7.32}}, {"state": "the path's start", "is": "a minimum", "energy_eV": -0.54, "lengths_Å": {"Ge83–Si2": 3.6, "Cl84–Si5": 2.47, "Ge83–Cl84": 2.23}, "stiff_vibrations_per_cm": [2107, 2133, 2159, 2211, 2235], "bonded_neighbours_Å": {"Si2": "Si5 2.31, Si4 2.37, Si14 2.37", "Si5": "Si2 2.31, Si17 2.34, Si3 2.35, Cl84 2.47", "Ge83": "H85 1.51, H86 1.51, H87 1.52, Cl84 2.23", "Cl84": "Ge83 2.23, Si5 2.47"}, "loewdin_charges_e": {"Si2": -0.26, "Si5": 0.27, "Ge83": 0.62, "Cl84": -0.11, "mean of all atoms": 0.04}, "gap_eV": {"r²SCAN+rVV10": 1.57, "HSE06-D3(BJ)": 1.99}, "dipole_e_Å": 0.57}, {"state": "the saddle", "is": "a saddle", "energy_eV": -0.45, "lengths_Å": {"Ge83–Si2": 3.19, "Cl84–Si5": 2.3, "Ge83–Cl84": 2.36}, "angles_deg": {"Cl84–Ge83–Si2": 74, "Ge83–Cl84–Si5": 101}, "imaginary_wavenumber_per_cm": 127, "stiff_vibrations_per_cm": [2113, 2114, 2135, 2168, 2217], "bonded_neighbours_Å": {"Si2": "Si5 2.30, Si14 2.36, Si4 2.36", "Si5": "Cl84 2.30, Si2 2.30, Si17 2.34, Si3 2.34", "Ge83": "H86 1.51, H85 1.51, H87 1.53, Cl84 2.36", "Cl84": "Si5 2.30, Ge83 2.36"}, "loewdin_charges_e": {"Si2": -0.23, "Si5": 0.28, "Ge83": 0.56, "Cl84": -0.11, "mean of all atoms": 0.04}, "gap_eV": {"r²SCAN+rVV10": 1.68, "HSE06-D3(BJ)": 2.11}, "dipole_e_Å": 0.4}, {"state": "the path's end", "is": "a minimum", "energy_eV": -2.81, "lengths_Å": {"Ge83–Si2": 2.4, "Cl84–Si5": 2.09, "Ge83–Cl84": 4.08}, "stiff_vibrations_per_cm": [2129, 2143, 2147, 2148, 2168], "bonded_neighbours_Å": {"Si2": "Si4 2.35, Si5 2.35, Si14 2.36, Ge83 2.40", "Si5": "Cl84 2.09, Si3 2.34, Si2 2.35, Si17 2.35", "Ge83": "H86 1.52, H87 1.52, H85 1.53, Si2 2.40", "Cl84": "Si5 2.09"}, "loewdin_charges_e": {"Si2": 0.01, "Si5": 0.37, "Ge83": 0.25, "Cl84": -0.25, "mean of all atoms": 0.04}, "gap_eV": {"r²SCAN+rVV10": 2.06, "HSE06-D3(BJ)": 2.5}, "dipole_e_Å": -0.1}]}, "structures": {"about": "Positions in Å of the reacting groups and the atoms that hold them, with the vacuum along +z. The slab is periodic in its plane, so two bonded atoms may be printed a cell apart. The minima and saddles are r²SCAN+rVV10's.", "the path's start": "Si2 3.79 1.12 15.14; Si3 7.68 1.34 14.82; Si4 2.00 2.65 14.86; Si5 5.62 2.44 14.61; Si14 3.86 0.04 13.03; Si17 5.75 4.11 12.97; Ge83 5.10 2.37 18.25; Cl84 5.82 3.78 16.68; H85 3.59 2.39 18.15; H86 5.79 1.06 17.97; H87 5.63 3.10 19.48", "the saddle": "Si2 3.82 1.18 15.07; Si3 7.69 1.35 14.82; Si4 2.00 2.67 14.86; Si5 5.66 2.50 14.64; Si14 3.84 0.01 13.02; Si17 5.76 4.13 12.97; Ge83 4.69 1.87 18.05; Cl84 5.62 3.56 16.69; H85 3.18 1.89 18.08; H86 5.44 0.56 17.90; H87 5.23 2.66 19.25", "the path's end": "Si2 3.82 1.35 14.92; Si3 7.69 1.35 14.87; Si4 1.92 2.73 14.86; Si5 5.76 2.66 14.85; Si14 3.84 -0.02 13.00; Si17 5.76 4.09 12.97; Ge83 3.67 0.37 17.10; Cl84 5.80 3.82 16.59; H85 2.22 0.42 17.56; H86 4.16 -1.06 17.22; H87 4.50 1.25 18.04"}, "run_times": ["relaxations with the learned potential PET-MAD and D3(BJ) (82 atoms): 29 s on 8 vCPUs (AMD EPYC).", "search for the step's paths with the learned potential PET-MAD and D3(BJ) (87 atoms): 2,985 s on 16 vCPUs (AMD EPYC).", "r²SCAN+rVV10 relaxation in our DFT code, with the learned potential PET-MAD choosing the steps, 4 runs (82 to 87 atoms): 39 to 117 s each on 16 vCPUs (AMD EPYC, Intel Xeon).", "r²SCAN+rVV10 single point in our DFT code, with a search for lower electronic states, 7 runs (82 to 87 atoms): 81 to 131 s each on 16 vCPUs (AMD EPYC, Intel Xeon).", "r²SCAN+rVV10 relaxation of a molecule in our DFT code, with the learned potential PET-MAD choosing the steps (5 atoms): 51 s on 8 vCPUs (Intel Xeon).", "r²SCAN+rVV10 single point of a molecule in our DFT code, with a search for lower electronic states (5 atoms): 28 s on 8 vCPUs (AMD EPYC).", "r²SCAN+rVV10 search for saddles and their ends in our DFT code, with the learned potential PET-MAD choosing the steps (87 atoms): 404 s on 16 vCPUs (AMD EPYC).", "rev-vdW-DF2 single point of a molecule in our DFT code, with a search for lower electronic states (5 atoms): 19 s on 8 vCPUs (AMD EPYC).", "RPBE single point of a molecule in our DFT code, with a search for lower electronic states (5 atoms): 12 s on 8 vCPUs (AMD EPYC).", "HSE06-D3(BJ) single point of a molecule in our DFT code, with a search for lower electronic states (5 atoms): 21 s on 8 vCPUs (AMD EPYC).", "rev-vdW-DF2 single point in our DFT code, with a search for lower electronic states (82 atoms): 45 s on 16 vCPUs (AMD EPYC).", "RPBE single point in our DFT code, with a search for lower electronic states (82 atoms): 38 s on 16 vCPUs (AMD EPYC).", "HSE06-D3(BJ) single point in our DFT code, with a search for lower electronic states (82 atoms): 13 s on one H200.", "rev-vdW-DF2 single points on 3 structures in our DFT code, with a search for lower electronic states (87 atoms): 168 s on 16 vCPUs (AMD EPYC).", "RPBE single points on 3 structures in our DFT code, with a search for lower electronic states (87 atoms): 153 s on 16 vCPUs (Intel Xeon).", "HSE06-D3(BJ) single points on 3 structures in our DFT code, with a search for lower electronic states (87 atoms): 39 s on one H200.", "r²SCAN+rVV10 force constants by finite differences in our DFT code, 4 runs (82 to 87 atoms): 237 to 907 s each on 16 vCPUs (AMD EPYC, Intel Xeon).", "r²SCAN+rVV10 force constants by finite differences in our DFT code (5 atoms): 81 s on 8 vCPUs (AMD EPYC).", "single points of a molecule or a capped cluster in HSE06-D3(BJ), ωB97M-V, r²SCAN+rVV10, in a triple-zeta basis, in our DFT code, 5 runs (5 to 23 atoms): 10 to 46 s each on 8 vCPUs (AMD EPYC).", "CCSD(T) of a molecule or a capped cluster in a triple-zeta basis, with MP2 in a quadruple-zeta one, in our DFT code, 4 runs (18 to 23 atoms): 57 to 425 s each on 16 vCPUs (AMD EPYC, Intel Xeon).", "CCSD(T) of a molecule or a capped cluster in a triple-zeta basis, with MP2 in a quadruple-zeta one, in our DFT code (5 atoms): 13 s on 8 vCPUs (AMD EPYC)."]}